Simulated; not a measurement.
{"formula": "Co2VGa", "space_group": "Fm-3m", "property": "surface energy and work function", "of": {"face": "(1 1 1)", "termination": "half a plane of Ga, with Co at 0.82 Å beneath it as cut"}, "method": {"name": "r²SCAN on a slab", "program": "dft", "known_error": "In our r²SCAN tests on four faces of Fe and Ni, work functions were 0.25 to 1.0 eV too low, and Fe's mean surface energy matched measurement; other magnets' are untested."}, "notes": ["Those differ slightly, which adds to the error of any difference between the runs, and can by itself fail a check.", "The slab was started in the crystal's magnetic order, and no other was tried at the face.", "The surface stress is rough: in our test on one face of a metal, it went from 0.8 to 1.9 N/m with the mesh and the thickness.", "The moments are sizes, for each element's outermost atoms, however deep those lie. Each is within a sphere whose radius is about 0.4 of its atom's shortest bond, so a change in that bond at the face changes the value by that alone.", "The cut leaves half of one plane on each side, and a face that ends in a whole plane can have very different values.", "The cut breaks 28.3 Co–Ga (2.48 Å), 21.2 Co–Co (2.86 Å), 21.2 V–Ga (2.86 Å) and 14.1 Co–V (2.48 Å) bonds per nm², for the two new faces together.", "The slab is bare and stoichiometric. A learned potential (PET-OMat) chose its cut and starting positions, from which r²SCAN relaxed it. A reconstruction may have been missed, and no other thickness was tried.", "The remaining notes are on the crystal's structure and ground state.", "r²SCAN can give a metal moments that are too large, or that the real one lacks, and can choose the wrong order."], "structure": {"cell": {"a": 5.718}, "sites": [["Co", "8c", 0.25, 0.25, 0.25], ["V", "4a", 0, 0, 0], ["Ga", "4b", 0.5, 0.5, 0.5]], "relaxed_in": "r²SCAN", "starting_structure": "a measured one from the Crystallography Open Database", "slab": {"atoms": 32, "thickness_A": 13.2, "surface_cell": {"a": 4.04, "b": 7.0, "gamma": 90.0}}}, "values": {"surface_energy_J_per_m2": 2.84, "work_function_eV": 4.74, "tensile_surface_stress_averaged_over_directions_N_per_m": 2.0, "outer_atoms_move_out_from_slab_middle_A": {"Ga": -0.11}, "moment_within_spheres_of_topmost_atoms_μB": {"Co": 1.46}, "their_moment_within_spheres_in_the_crystal_μB": {"Co": 1.12}}, "ground_state": {"method": "r²SCAN", "program": "dft", "energy_above_hull_meV_per_atom": 0, "magnetic_order": "ferromagnetic"}, "notes_on_the_results": {"notes": ["Another cut of this face gives 2.91 J/m², as the mean of its two sides.", "Another cut of this face gives 2.81 J/m², as the mean of its two sides."]}, "run_times": {"this_property": ["The learned potential PET-OMat, first guess at the structure, which DFT may not use (4 atoms): 7 s on 4 vCPUs (AMD EPYC).", "The learned potential PET-OMat, screening and relaxations of candidate slabs, 3 runs (at most 96 atoms): from 22 s (1 face) to 55 s (7 faces) on 16 vCPUs, summing to 1.7 min.", "r²SCAN relaxation in a fixed cell, 4 runs (spin-polarised, cell with vacuum): from 25 s (16 atoms, 81 k-points, 4 steps) to 2.4 min (32 atoms, 54 k-points, 7 steps) on 16 vCPUs (AMD EPYC), summing to 5.9 min.", "r²SCAN single point, 8 runs (spin-polarised): from 33 s (16 atoms, 196 k-points, cell with vacuum) to 5.8 min (32 atoms, 112 k-points, cell with vacuum) on 16 vCPUs (AMD EPYC), summing to 15 min.", "r²SCAN single point, 3 runs (4 atoms, spin-polarised): from 61 s (4,508 k-points) to 2.1 min (4,620 k-points) on 4 vCPUs (AMD EPYC), summing to 4.4 min.", "r²SCAN relaxation in a fixed cell, with its SCF unconverged, 2 runs (spin-polarised, cell with vacuum): 3.5 min (16 atoms, 81 k-points) and 25 min (32 atoms, 54 k-points) on 16 vCPUs (AMD EPYC).", "r²SCAN relaxation in a fixed cell (16 atoms, 81 k-points, spin-polarised, cell with vacuum, 5 steps): 9.0 min on 16 vCPUs (AMD EPYC).", "r²SCAN relaxation in a fixed cell (32 atoms, 54 k-points, spin-polarised, cell with vacuum, 8 steps): 87 min on 32 vCPUs (AMD EPYC).", "Together these used 63 vCPU-hours.", "These runs were for 6 cuts of its faces together."]}}